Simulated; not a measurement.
{"formula": "MnPd9Te2", "space_group": "P4/mmm", "property": "orbital make-up of the electronic states", "method": {"name": "r²SCAN, with Löwdin's projections of the states", "program": "our DFT code", "known_error": "In our tests on 61 crystals, our DFT code and VASP agreed within 0.05 eV on a centre and 1 point on a share nine times in ten, but another choice of orbitals often changes a share by 10 to 60% of itself, and typically moves a centre by 0.1 eV, or by 0.3 for an early metal's d and 0.7 for a metal's p."}, "notes": ["Our DFT code projects the states on free atoms' orbitals, made orthogonal by Löwdin's method, and our own script averages over energy, so counts and shares are approximate.", "A shell's centre is the mean energy of the middle 80% of its filled states, over all its element's atoms, and its marks are the means around their 10% and 90% points. Its count includes its share of the bonds, so a formally empty shell has one too.", "Energies are from the Fermi level, and states are counted down to −12 eV, or −17 for Te 5s and Te 5p. A shell may have gaps between its marks, so its centre is a mean and needn't be a level. Weight in a distant band can pull a mark far out, and the centre too.", "Densities of states are of both spins, and are converged to about 5%, except beside narrow peaks and in dips. Those at the Fermi level are averaged over about 0.1 eV, so beside a steep edge they take in its tail.", "The rest of the states lies in shells that aren't named, such as most elements' outer s, or in no orbital, as between the atoms. Most metals' empty p shells aren't projected on, so their neighbours' counts and shares take in part of that weight.", "These states are calculated without spin–orbit coupling, which would split Te 5p.", "The remaining notes are on the crystal's structure and ground state.", "r²SCAN can give a metal moments that are too large, or that the real one lacks, and can choose the wrong order."], "values": {"filled_shells": {"Mn 3d": {"electrons_per_atom": 5.4, "centre_eV": -3.12, "lower_mark_eV": -4.6, "upper_mark_eV": -1.3}, "Pd 4d": {"electrons_per_atom": 9.4, "centre_eV": -2.72, "lower_mark_eV": -4.7, "upper_mark_eV": -0.9}, "Te 5s": {"electrons_per_atom": 1.8, "centre_eV": -12.43, "lower_mark_eV": -13.6, "upper_mark_eV": -3.3}, "Te 5p": {"electrons_per_atom": 3.8, "centre_eV": -5.43, "lower_mark_eV": -7.0, "upper_mark_eV": -1.3}}, "states_at_the_fermi_level_per_eV_per_atom": 0.67, "mean_states_per_eV_per_atom_in_ranges_from_the_fermi_level": {"−1.5 to 0 eV": 1.09, "−0.3 to 0 eV": 0.76, "0 to 0.3 eV": 0.61, "0 to 1.5 eV": 0.41}, "shares_at_the_fermi_level_percent": {"Pd 4d": 65, "Te 5p": 24, "Mn 3d": 2, "Te 5s": 1, "the rest": 8}, "states_at_the_fermi_level_per_eV_per_atom_of_its_element": {"Mn 3d": 0.15, "Pd 4d": 0.59, "Te 5s": 0.059, "Te 5p": 0.95}}, "structure": {"cell": {"a": 4.022, "c": 11.939}, "sites": [["Mn", "1a", 0, 0, 0], ["Pd", "1c", 0.5, 0.5, 0], ["Pd", "2e", 0, 0.5, 0.5], ["Pd", "2h", 0.5, 0.5, 0.334], ["Pd", "4i", 0, 0.5, 0.1591], ["Te", "2g", 0, 0, 0.3222]], "relaxed_in": "r²SCAN", "starting_structure": "a calculated one from the Alexandria database"}, "ground_state": {"method": "r²SCAN", "program": "our DFT code", "energy_above_hull_meV_per_atom": 79, "magnetic_order": "ferromagnetic"}, "notes_on_the_results": {"notes": ["Within 1.5 eV of the Fermi level the density of states, per eV and atom and averaged over about 0.1 eV, is highest (1.77) at the lower end of that range. Within 1.5 eV of the Fermi level it is lowest (0.24) at the upper end of that range."]}, "run_times": {"this_property": ["Our DFT code, r²SCAN single point with density of states, 2 runs (12 atoms, 1,536-point k-mesh for the density of states, spin-polarised): 68 s (243 k-points) and 2.6 min (845 k-points) on 16 vCPUs (Intel Xeon)."]}}